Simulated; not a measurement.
{"formula": "GeNb3S6", "space_group": "P6_322", "property": "band gap", "method": {"name": "HSE06, without phonons or spin–orbit coupling", "program": "dft", "known_error": "In our tests HSE06 closed several narrow gaps, of up to 0.3 eV, and an optical one of 0.75 eV. A zero can also be false where the real crystal has a lower symmetry."}, "notes": ["The calculation keeps the crystal's symmetry, so it could miss a gap that needs orbitals or charges to order, or atoms to pair."], "values": {"band_gap_eV": 0.0}, "structure": {"cell": {"a": 5.816, "c": 13.543}, "sites": [["Ge", "2c", "1/3", "2/3", 0.25], ["Nb", "2a", 0, 0, 0], ["Nb", "4f", "1/3", "2/3", 0.5022], ["S", "12i", 0.0025, 0.3343, 0.3852]], "relaxed_in": "r²SCAN", "starting_structure": "a guess, made by putting other elements into another crystal's structure, and relaxing or resizing it with learned potentials"}, "ground_state": {"method": "r²SCAN", "program": "dft", "energy_above_hull_meV_per_atom": 0, "band_gap_eV": 0.0, "magnetic_order": "none"}, "run_times": {"this_property": ["HSE06 single point with band energies (20 atoms, 50 k-points, bands at 6 k-points): 66 s on 16 vCPUs (Intel Xeon).", "HSE06 single point (20 atoms, 50 k-points): 38 s on 16 vCPUs (Intel Xeon).", "Together these used 28 vCPU-minutes."]}}